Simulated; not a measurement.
{"formula": "BaAgBiCl6", "space_group": "P-31c", "property": "orbital make-up of the electronic states", "method": {"name": "r²SCAN+rVV10, with Löwdin's projections of the states", "program": "our DFT code", "known_error": "In our tests on 61 crystals, our DFT code and VASP agreed within 0.05 eV on a centre and 1 point on a share nine times in ten, but another choice of orbitals often changes a share by 10 to 60% of itself, and typically moves a centre by 0.1 eV, or by 0.3 for an early metal's d and 0.7 for a metal's p."}, "notes": ["Our DFT code projects the states on free atoms' orbitals, made orthogonal by Löwdin's method, and our own script averages over energy, so counts and shares are approximate.", "A shell's centre is the mean energy of the middle 80% of its filled states, over all its element's atoms, and its marks are the means around their 10% and 90% points. Its count includes its share of the bonds, so a formally empty shell has one too.", "Energies are from the valence-band top, and states are counted down to −12 eV, or −17 for Ba 5p, Bi 6s, Bi 6p and Cl 3p. A shell may have gaps between its marks, so its centre is a mean and needn't be a level. Weight in a distant band can pull a mark far out, and the centre too.", "The shares of the highest filled and the lowest empty state are means over any states that are degenerate with them. Those within 0.3 eV can differ, since a flatter band nearby can outweigh that state.", "The rest of the states lies in shells that aren't named, such as most elements' outer s, or in no orbital, as between the atoms. At the lowest empty state it is so large that the named shells are a poor description. Most metals' empty p shells aren't projected on, so their neighbours' counts and shares take in part of that weight.", "The empty d shell of Ba is projected on for the shares, and not for the counts.", "The d shell of Ba is wide enough to take in part of the neighbours' states, so its weight in the filled states can be too high.", "These states are calculated without spin–orbit coupling, which would split Ba 5p and Bi 6p.", "The remaining notes are on the crystal's structure and ground state.", "r²SCAN+rVV10 puts Cu's and Ag's filled d levels too high, so such a compound's gap is typically 1 to 2 eV too narrow, and can close.", "With spin–orbit coupling a gap in r²SCAN+rVV10 is usually too narrow, so it needn't be nearer the real one than the gap without."], "values": {"filled_shells": {"Ag 4d": {"electrons_per_atom": 9.9, "centre_eV": -1.62, "lower_mark_eV": -3.1, "upper_mark_eV": -0.4}, "Ba 5p": {"electrons_per_atom": 6.0, "centre_eV": -11.68, "lower_mark_eV": -12.1, "upper_mark_eV": -11.6}, "Bi 6s": {"electrons_per_atom": 2.0, "centre_eV": -9.49, "lower_mark_eV": -13.5, "upper_mark_eV": -2.2}, "Bi 6p": {"electrons_per_atom": 1.9, "centre_eV": null, "lower_mark_eV": null, "upper_mark_eV": -2.5}, "Cl 3p": {"electrons_per_atom": 5.6, "centre_eV": -2.34, "lower_mark_eV": -3.9, "upper_mark_eV": -1.1}}, "shares_within_0.3_eV_of_the_valence_band_top_percent": {"Cl 3p": 49, "Ag 4d": 42, "Bi 6s": 5, "Ba 5d": 1, "Bi 6p": 1, "the rest": 2}, "shares_within_0.3_eV_of_the_conduction_band_bottom_percent": {"Bi 6p": 47, "Cl 3p": 15, "Ba 5d": 3, "the rest": 35}, "shares_of_the_highest_filled_state_percent": {"Cl 3p": 51, "Ag 4d": 38, "Bi 6s": 7, "Ba 5d": 2, "the rest": 1}, "shares_of_the_lowest_empty_state_percent": {"Bi 6p": 45, "Cl 3p": 12, "Ba 5d": 3, "the rest": 40}}, "structure": {"cell": {"a": 7.33, "c": 11.416}, "sites": [["Ag", "2b", 0, 0, 0], ["Ba", "2c", "1/3", "2/3", 0.25], ["Bi", "2d", "2/3", "1/3", 0.25], ["Cl", "12i", 0.0368, 0.3469, 0.6175]], "relaxed_in": "r²SCAN+rVV10", "starting_structure": "a calculated one from the Alexandria database"}, "ground_state": {"method": "r²SCAN+rVV10", "program": "our DFT code", "energy_above_hull_meV_per_atom": 90, "magnetic_order": "none"}, "notes_on_the_results": {"notes": ["Part of Bi 6p lies far down, among the s bands, which pull its lower mark down to −14.7 eV, and can pull its centre too, which comes out at −5.27 eV, so neither is given as a value.", "The highest energy at which Ba 5p holds most of the states is −11.64 eV, and the next band begins 1.60 eV above that."]}, "run_times": {"this_property": ["Our DFT code, r²SCAN+rVV10 single point with density of states, 2 runs (18 atoms, 48 k-points, 405-point k-mesh for the density of states): 17 to 50 s each on 16 vCPUs.", "Of these, the runs added for the analysis of the shells (methods run: r²SCAN+rVV10) used 4.5 vCPU-minutes.", "Of these, the runs added for the analysis of the band edges (methods run: r²SCAN+rVV10) used 13 vCPU-minutes.", "A calculation may also rest on runs that weren't added for it."]}}